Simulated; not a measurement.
{"formula": "Sm3Co4Ge13", "space_group": "Pm-3n", "property": "Bader charges", "method": {"name": "r²SCAN, with Bader's analysis of the density", "program": "our DFT code", "known_error": "In our tests on ten compounds of lanthanides with 4f in the core, our DFT code's charge on the lanthanide was 0.03 to 0.08 e higher than VASP's, and no other element's differed by more."}, "notes": ["A Bader charge is not an oxidation state: in a salt it's usually smaller, and in an alloy it also counts how the atoms share the space.", "Our own script averages the atoms' charges, and gives any maximum of the density on a bond between two like atoms of a non-metal or metalloid to those atoms.", "Electrons between the atoms, as in an electride, count as an atom's unless the density has a maximum there.", "The remaining notes are on the crystal's structure and ground state.", "Sm is calculated as trivalent, with its 4f electrons held in the core, so their moment and levels are left out. Its PAW file is pslibrary's, regenerated with an added f projector that was set by agreement with VASP.", "r²SCAN puts the magnetic metals Cr, Fe and Co too low in energy beside many of their compounds, so one that has been made can seem unstable, most of all where that element is among its competing phases."], "values": {"mean_charges_e": {"Sm": 1.52, "Co": -0.39, "Ge": -0.23}, "mean_basin_volumes_Å3": {"Sm": 17.0, "Co": 12.8, "Ge": 18.2}}, "structure": {"cell": {"a": 8.789}, "sites": [["Sm", "6c", 0.25, 0, 0.5], ["Co", "8e", 0.25, 0.25, 0.25], ["Ge", "2a", 0, 0, 0], ["Ge", "24k", 0, 0.1531, 0.3006]], "relaxed_in": "r²SCAN", "starting_structure": "a calculated one from the Materials Project"}, "ground_state": {"method": "r²SCAN", "program": "our DFT code", "energy_above_hull_meV_per_atom": 84, "magnetic_order_without_4f_moments": "none"}, "run_times": {"this_property": ["Our DFT code, r²SCAN single point with Bader charges (40 atoms, 128 k-points): 95 s on 16 vCPUs (Intel Xeon)."]}}